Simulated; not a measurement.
{"formula": "RbAu4In2", "space_group": "I4/mcm", "property": "Mössbauer parameters", "of": {"nucleus": "197Au"}, "method": {"name": "r²SCAN", "program": "dft", "known_error": "Those of linear gold(I) were 11 to 38% too small, and those of square-planar gold(III) up to 1.9 mm/s off, most of all where the measured one is near zero."}, "notes": ["Spin–orbit coupling is left out, which can move the gradients at and beside Au and In. In our tests it moved some heavy elements' by next to nothing, and Bi's in Bi₂Se₃ by over half.", "Where the asymmetry is near 1, the signs and Vzz's axis say little."], "structure": {"cell": {"a": 8.911, "c": 8.351}, "sites": [["Rb", "4a", 0, 0, 0.25], ["Au", "16l", 0.1523, 0.6523, 0.165], ["In", "8h", 0.359, 0.859, 0]], "relaxed_in": "r²SCAN", "starting_structure": "a measured one from the Crystallography Open Database"}, "values": {"sites": {"Au": {"isomer_shift_mm_per_s": null, "quadrupole_splitting_mm_per_s": -2.42, "Vzz_1e21_V_per_m2": -20.0, "asymmetry": 0.95, "Vzz_axis": "at 16° to its shortest bond (to Au)"}}}, "ground_state": {"method": "r²SCAN", "program": "dft", "energy_above_hull_meV_per_atom": 2, "magnetic_order": "none"}, "notes_on_the_results": {"notes": ["The parameters are for atoms at rest. Velocities are for the γ ray of 77.3 keV. The splitting has the sign of eQVzz, for the ground level's tabulated quadrupole moment Q of +547 mb (Stone, IAEA, INDC(NDS)-0833, 2021).", "At Au the isomer shift comes out as +2.30 mm/s.", "By Löwdin's projections in the DFT code, Au's d orbitals hold 9.73 electrons, and dxy + dx²−y² − (dxz + dyz)/2 − dz² is +0.06, with z along the axis of Vzz. These counts move charge from anions to cations, so they compare only between sites with like neighbours, and to about 0.03 electron. A positive imbalance makes Vzz more positive, but uneven p orbitals, which aren't counted, often outweigh it.", "The isomer shift is against a source in Pt, from the density at the nucleus by a straight line that is fitted to the measured shifts of 12 sites. It misses those by nearly a fifth of their range, so the shift isn't given as a value."]}, "run_times": {"this_property": ["r²SCAN single point with electric field gradients (14 atoms, 576 k-points): 63 s on 4 vCPUs (Intel Xeon).", "r²SCAN single point with electric field gradients on a coarser k-mesh as a check (14 atoms, 256 k-points): 32 s on 4 vCPUs (Intel Xeon).", "r²SCAN single point (14 atoms, 256 k-points): 43 s on 4 vCPUs (AMD EPYC).", "Together these used 9.2 vCPU-minutes."]}}